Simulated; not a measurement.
{"formula": "TlPbNpBr6", "space_group": "Cc", "property": "effective masses", "method": {"name": "r²SCAN+rVV10 without spin–orbit coupling or phonons, as the bare bands' conductivity masses, averaged over each edge's carriers at 300 K", "program": "The DFT code and BoltzTraP2 26.3.1"}, "notes": ["A carrier's mass is the harmonic mean over directions.", "The distance to the next band is the least at one k-point, among the states within 0.1 eV of the edge.", "The moments are held in their order, which a real crystal may have lost at 300 K. Another order, even of nearly the same energy, can halve or double a heavy mass.", "Values are capped at 50 mₑ. A heavier mass is only rough, and the interpolation's noise can make it far too light.", "In reality an actinide's 5f bands are much changed by spin–orbit coupling and by correlation, which are left out, so the figures for any edge that is made of them are only a rough guide.", "Coordinates of k are in the reciprocal axes of the conventional cell.", "The remaining notes are on the crystal's structure and ground state.", "A partly filled 5f shell has several states in r²SCAN, and a calculation can end in one that is up to 0.1 eV per atom above the lowest, with another gap and another ranking of the magnetic orders. An order of the 5f electrons can distort a crystal far more here than it really does: in our tests it strained a cubic one by 3.5%.", "The ground state's moments on neptunium are the spins alone, without the orbital moments that spin–orbit coupling brings. The real moments on neptunium, and their order, may be quite different, or they may vanish.", "r²SCAN puts the filled 5f levels of neptunium too high and the empty ones too low, so the real gap may be much wider than r²SCAN's, as it was by 1.5 to 2 eV in our tests of three dioxides.", "With spin–orbit coupling a gap in r²SCAN+rVV10 is usually too narrow, so it needn't be nearer the real one than the gap without.", "r²SCAN+rVV10 can choose the wrong magnetic order, or give one to a crystal that really has none."], "caution": "Some of these results are doubtful; see the notes after them.", "structure": {"cell": {"a": 7.672, "b": 13.401, "c": 11.712, "beta": 90.13}, "sites": [["Tl", "4a", 0, 0.0004, 0], ["Pb", "4a", 0.0024, 0.3325, 0.1531], ["Np", "4a", 0.002, 0.3342, 0.6415], ["Br", "4a", 0.1231, 0.1492, 0.7415], ["Br", "4a", 0.1637, 0.1328, 0.2424], ["Br", "4a", 0.2171, 0.4877, 0.7435], ["Br", "4a", 0.2916, 0.288, 0.4882], ["Br", "4a", 0.2931, 0.2901, 0.989], ["Br", "4a", 0.4224, 0.0018, 0.491]], "relaxed_in": "r²SCAN+rVV10", "starting_structure": "a calculated one from the Alexandria database"}, "values": {"electron_mass_mₑ": 27, "electron_masses_by_direction_mₑ": {"along b": 14, "along a": 25, "along c": "over 50"}, "electron_density_of_states_mass_mₑ": 13, "effective_density_of_conduction_states_at_300_K_per_cm3": 1.1e+21, "conduction_bottom_at": "zone-boundary point k = (0, 1, 0.5)", "distance_to_the_next_conduction_band_of_its_spin_eV": 0.07, "hole_mass_mₑ": "over 50", "hole_masses_by_direction_mₑ": {"along a": 25, "along b": "over 50", "along c": "over 50"}, "hole_density_of_states_mass_mₑ": 16, "effective_density_of_valence_states_at_300_K_per_cm3": 1.6e+21, "valence_top_at": "zone-boundary point k = (0, 0, 0.5)", "distance_to_the_next_valence_band_of_its_spin_eV": 0.09}, "ground_state": {"method": "r²SCAN+rVV10", "program": "dft", "energy_above_hull_meV_per_atom": 60, "magnetic_order": "antiferromagnetic", "kind_of_order_is_decided_in_this_method": false}, "notes_on_the_results": {"notes": ["Electrons, whose edge lies at the zone-boundary point k = (0, 1, 0.5): 14.0 mₑ along b, 25.0 along a and 1300 along c, with a harmonic mean of 26.7. Their density-of-states mass, with all bands and valleys, is 12.5 mₑ. At the edge's own wavevector, the next band of its spin lies 0.11 eV higher. Among the states within 0.1 eV of the edge, that vertical distance falls to about 0.07 eV.", "Holes, whose edge lies at the zone-boundary point k = (0, 0, 0.5): 25.3 mₑ along a, 260 along b and 1000 along c, with a harmonic mean of 68. Their density-of-states mass, with all bands and valleys, is 16.0 mₑ. At the edge's own wavevector, the next band of its spin lies 0.12 eV lower. Among the states within 0.1 eV of the edge, that vertical distance falls to about 0.09 eV.", "HSE06 puts the conduction bottom at Γ, so the electrons' masses may differ from these.", "HSE06 puts the valence top near k = (0, 0.67, 0.5), so the holes' masses may differ from these.", "The gap of these bands, 1.86 eV, is well under HSE06's, 3.22, so their edges may be other states than the real ones, or have other shapes.", "The remaining notes are on the crystal's structure and ground state.", "The crystal's structure is within 0.1 Å of space group P31c.", "The crystal's relaxation began in space group P-31c with 18 atoms in the primitive cell, and didn't keep that symmetry.", "The magnetic order is undecided, since the orders that were compared may have ended in different structures or states.", "Against the structure on which the magnetic orders were first compared, the lowest one's relaxation strains the crystal by up to 12.5% and shifts atoms by up to 1.49 Å."], "on_the_method": {"known_error": "We have no test on magnets or on bands as narrow as its electrons' and holes', whose masses depend strongly on the functional, and whose real carriers often hop as small polarons."}}, "run_times": {"this_property": ["r²SCAN+rVV10 single point with band energies, 5 runs (18 atoms, 75 k-points, spin-polarised): from 20 min (bands at 1 k-point) to 54 min (bands at 123 k-points) on 16 vCPUs (Intel Xeon), summing to 2.9 h.", "BoltzTraP2, band interpolation and Boltzmann transport (18 atoms, 16 bands, 139 irreducible k-points): 7 s on 4 vCPUs (AMD EPYC).", "Together these used 46 vCPU-hours."]}}